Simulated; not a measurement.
{"formula": "PrAu2In4", "space_group": "Pnma", "property": "optical response and colour of a metal", "method": {"name": "r²SCAN", "program": "our DFT code", "known_error": "In our tests on 21 metals, its reflectance near 633 nm missed the measured one by 4 percentage points in the median, but by 19 to 28 in copper, TiN and AuAl₂, and in an earlier test by 38 in VN."}, "notes": ["The spectrum is that of independent particles, without local fields or spin–orbit coupling. The free electrons' damping isn't calculated, but taken as 0.1 eV. The transitions between bands are smeared by 0.1 eV, and their lifetimes, which would smooth peaks and dips, are left out.", "A reflectance is a flat surface's at normal incidence, and the colour is that of its mirror reflection in daylight. They and ε are means over polarisations. The film is free-standing and has that mean ε, and the sunlight is AM1.5G. The sphere is far smaller than the wavelength, and a value for a range is a mean over photon energy.", "r²SCAN puts the filled d bands of Au too high, so any transitions from them begin too low, in a true metal by some tenths of an eV. The 4f electrons of Pr are held in the core, so every transition from or to them is missing.", "The lowest plasmon is taken as the first energy at which ε₁ rises through zero with an ε₂ under 2, or under 5 if that zero is sharp. The strongest peak of energy loss can lie far higher. Over 8 eV ε₁ often grazes zero, so the plasmon can be many eV wide, and another zero could have counted. Its energy hasn't been tested against measurement.", "The remaining notes are on the crystal's structure and ground state.", "Pr is calculated as trivalent, with its 4f electrons held in the core, so their moment and levels are left out. Its PAW file is pslibrary's, regenerated with an added f projector that was set by agreement with VASP.", "The ground state's values with spin–orbit coupling are our DFT code's without it, plus the changes that VASP finds in r²SCAN, since our DFT code can't add it with our PAW files that hold 4f electrons in the core."], "structure": {"cell": {"a": 18.565, "b": 4.653, "c": 7.52}, "sites": [["Pr", "4c", 0.1427, 0.25, 0.0275], ["Au", "4c", 0.2159, 0.25, 0.5362], ["Au", "4c", 0.4632, 0.25, 0.7464], ["In", "4c", 0.0652, 0.25, 0.4793], ["In", "4c", 0.3111, 0.25, 0.2382], ["In", "4c", 0.3155, 0.25, 0.8273], ["In", "4c", 0.4651, 0.25, 0.3639]], "relaxed_in": "r²SCAN", "starting_structure": "a measured one from the Crystallography Open Database"}, "values": {"unscreened_plasma_energy_of_free_electrons_eV": 3.23, "least_unscreened_plasma_energy_over_polarisations_eV": 2.52, "polarisation_of_plasmon_and_onset": "along b", "lowest_plasmon_eV": 11.71, "interband_onset_eV": null, "reflectance_percent": {"450 nm": 66, "550 nm": 63, "633 nm": 62, "650 nm": 62}, "permittivity_at_633_nm": {"ε1": -2.0, "ε2": 33}, "interband_ε2": {"0.5 eV": 76, "0.75 eV": 49, "1 eV": 39, "1.25 eV": 39, "1.5 eV": 35, "2 eV": 33, "3 eV": 17, "5 eV": 4.4}, "plasmonic_quality_−ε1/ε2_at_633_nm": 0.06, "colour_CIELAB": {"L*": 84, "a*": 0, "b*": -2, "C*": 2}, "sunlight_absorbed_by_an_opaque_piece_percent": 36, "daylight_through_a_10_nm_film_percent": 13, "width_of_hyperbolic_range_eV": 0.0, "absorption_of_a_small_sphere_in_water_um2_per_um3": {"400 to 700 nm": 10, "700 to 1350 nm": 3.7}, "mean_interband_ε2_from_800_to_2500_nm": 44}, "ground_state": {"method": "r²SCAN", "program": "our DFT code", "energy_above_hull_meV_per_atom": 7, "magnetic_order_without_4f_moments": "none"}, "notes_on_the_results": {"notes": ["The free electrons' plasma energy is 3.23 eV (2.5 along a, 4.2 along b and 2.7 along c). The plasmon is given for light polarised along b, where the crystal conducts best. With the transitions between bands, the lowest plasmon lies at 11.71 eV, where that polarisation's ε₁ rises through zero and ε₂, with the free electrons' part, is 0.78.", "For light polarised along b, the ε₂ of the transitions between bands is already over 1 at 0.3 eV, the lowest energy that is looked at, so no onset is given. A clear window, in which it stays under 1 just above the plasmon, is looked for only where the plasmon lies under 5 eV.", "At 633 nm, depending on the polarisation, it reflects 65% along a, 61% along b and 62% along c, a contrast of 4 points.", "The absorption of a small sphere of it in water has no strong, clear peak between 0.5 and 5 eV, but rises to 113 μm² per μm³ by 5 eV. The sphere's plasmon needs ε₁ near −3.5 and a small ε₂.", "From 0.68 eV to 1.94 eV, ε₁ is negative for one polarisation and positive for another. But to count as hyperbolic it has to be larger in size than ε₂ in both, and no such range is 0.05 eV wide. Within that stretch it comes nearest at 0.94 eV, where ε is 11 + 33i along a, −14 + 46i along b and 9.2 + 44i along c."]}, "run_times": {"this_property": ["Our DFT code, r²SCAN single point with independent-particle optics (28 atoms, 100 k-points, 50-point k-mesh for the optics, 405 bands, k·p interpolation between the k-points): 5.7 min on 16 vCPUs (Intel Xeon)."]}}